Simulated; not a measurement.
{"formula": "AgIn5Se4S4", "space_group": "P-42m", "property": "phonon spectrum", "method": {"name": "harmonic phonons by finite displacements in r²SCAN+rVV10", "program": "The DFT code for the forces and phonopy 4.13 for the interpolation, with our own scripts for the force constants and sums", "known_error": "In our tests of r²SCAN on insulators without moments, the highest optical frequency at Γ, without any longitudinal shift, was typically 1.3% from the measured one (91 crystals) and the entropy at 298 K 1.2% (62), with nine in ten within about 6 and 4%, but one soft polar mode was 30% too low."}, "notes": ["The force constants are from frozen waves at 6 distinct wavevectors, on a superlattice that is at least 11 Å across.", "The LO–TO splitting is from Born charges and ε∞ found by perturbation theory with r²SCAN.", "The optical frequencies at Γ are without the shift of the longitudinal modes.", "The sums over the modes are given whether or not the crystal survives to each temperature, and leave out anharmonicity and thermal expansion.", "An instability between the calculated wavevectors could be missed, as could a weak one to a uniform strain.", "The Debye temperature is that of a Debye spectrum with the same mean frequency, and can lie far from the usual one, which rests on the sound waves.", "The dispersion's lines are in the reciprocal axes of the conventional cell, and run from Γ up to the wave that doubles the primitive cell. A point with * is interpolated, which is least sure for the lowest branches, and can make a real mode imaginary. At ζ = 0 the longitudinal modes have their shift for that direction.", "The remaining notes are on the crystal's structure and ground state.", "r²SCAN+rVV10 puts Cu's and Ag's filled d levels too high, so such a compound's gap is typically 0.6 to 1.1 eV too narrow, and can close."], "values": {"has_imaginary_modes": false, "highest_frequency_cm-1": 325, "optical_frequencies_at_gamma_cm-1": [33, 33, 44, 44, 49, 56, 65, 66, 68, 68, 85, 85, 98, 98, 103, 137, 141, 141, 148, 196, 204, 217, 217, 222, 222, 223, 227, 238, 238, 238, 248, 252, 252, 266, 292, 300, 302, 302, 323], "highest_longitudinal_frequency_at_gamma_cm-1": 325, "frequencies_at_zone_boundary_cm-1": {"Z": [22, 22, 28, 28, 37, 38, 43, 43, 60, 61, 62, 68, 68, 85, 85, 98, 98, 108, 137, 141, 141, 149, 199, 202, 216, 216, 222, 222, 223, 226, 238, 238, 247, 250, 252, 252, 267, 292, 302, 302, 323, 325], "M": [25, 25, 32, 35, 35, 38, 43, 43, 48, 58, 65, 65, 79, 79, 90, 92, 102, 122, 136, 136, 150, 157, 202, 202, 216, 216, 217, 221, 222, 225, 229, 239, 245, 247, 247, 252, 289, 289, 292, 308, 308, 311], "A": [26, 26, 35, 36, 41, 41, 44, 44, 48, 60, 60, 62, 80, 80, 84, 95, 100, 126, 136, 136, 147, 158, 203, 203, 214, 214, 217, 221, 222, 225, 230, 239, 245, 248, 248, 252, 290, 290, 294, 307, 307, 311], "R": [32, 38, 38, 44, 51, 53, 60, 62, 71, 73, 74, 75, 78, 80, 86, 89, 92, 108, 124, 141, 148, 150, 195, 198, 200, 202, 226, 231, 233, 233, 235, 238, 238, 239, 261, 265, 281, 287, 292, 311, 313, 314], "X": [33, 35, 41, 41, 50, 51, 59, 65, 65, 73, 74, 77, 80, 80, 86, 89, 92, 110, 126, 140, 148, 150, 194, 199, 200, 203, 228, 229, 231, 232, 236, 237, 240, 240, 261, 263, 281, 287, 295, 311, 312, 314]}, "dispersion_cm-1": {"(ζ, 0, 0)": {"ζ = 0": [0, 0, 0, 33, 34, 44, 45, 49, 56, 65, 66, 68, 68, 85, 85, 98, 100, 103, 137, 141, 144, 148, 196, 204, 217, 217, 222, 223, 227, 228, 238, 238, 239, 248, 252, 266, 279, 292, 300, 302, 311, 323], "ζ = 1/4*": [26, 28, 37, 43, 43, 47, 57, 58, 59, 62, 65, 70, 77, 81, 84, 93, 99, 108, 131, 140, 148, 148, 195, 201, 208, 208, 224, 229, 229, 233, 235, 237, 238, 246, 255, 265, 280, 291, 293, 310, 311, 319], "ζ = 1/2": [33, 35, 41, 41, 50, 51, 59, 65, 65, 73, 74, 77, 80, 80, 86, 89, 92, 110, 126, 140, 148, 150, 194, 199, 200, 203, 228, 229, 231, 232, 236, 237, 240, 240, 261, 263, 281, 287, 295, 311, 312, 314]}, "(ζ, ζ, 0)": {"ζ = 0": [0, 0, 0, 33, 34, 44, 45, 49, 56, 65, 66, 68, 68, 85, 85, 98, 100, 103, 137, 141, 144, 148, 196, 204, 217, 217, 222, 223, 227, 228, 238, 238, 239, 248, 252, 266, 279, 292, 300, 302, 311, 323], "ζ = 1/4*": [24, 37, 38, 39, 44, 48, 51, 54, 60, 68, 71, 72, 73, 81, 85, 88, 97, 114, 132, 138, 148, 152, 196, 200, 202, 217, 220, 224, 231, 231, 235, 240, 242, 244, 251, 262, 282, 291, 296, 305, 312, 316], "ζ = 1/2": [25, 25, 32, 35, 35, 38, 43, 43, 48, 58, 65, 65, 79, 79, 90, 92, 102, 122, 136, 136, 150, 157, 202, 202, 216, 216, 217, 221, 222, 225, 229, 239, 245, 247, 247, 252, 289, 289, 292, 308, 308, 311]}, "(0, 0, ζ)": {"ζ = 0": [0, 0, 0, 33, 33, 44, 44, 50, 56, 65, 66, 68, 68, 85, 85, 98, 98, 107, 137, 141, 141, 148, 197, 204, 217, 217, 222, 222, 223, 227, 238, 238, 248, 249, 252, 252, 266, 292, 302, 302, 323, 325], "ζ = 1/4*": [13, 13, 20, 32, 32, 44, 44, 48, 58, 63, 65, 68, 68, 85, 85, 98, 98, 108, 137, 141, 141, 149, 197, 203, 217, 217, 222, 222, 223, 227, 238, 238, 247, 249, 252, 252, 267, 292, 302, 302, 323, 325], "ζ = 1/2": [22, 22, 28, 28, 37, 38, 43, 43, 60, 61, 62, 68, 68, 85, 85, 98, 98, 108, 137, 141, 141, 149, 199, 202, 216, 216, 222, 222, 223, 226, 238, 238, 247, 250, 252, 252, 267, 292, 302, 302, 323, 325]}}, "density_of_states": {"bin_width_cm-1": 20, "percent_of_modes": [0, 8, 12, 11, 9, 2, 4, 5, 0, 3, 6, 15, 7, 3, 6, 7, 0]}, "mean_frequency_cm-1": 160, "mean_frequency_by_element_cm-1": {"Ag": 75, "In": 123, "Se": 146, "S": 241}, "debye_temperature_of_the_mean_frequency_K": 306, "widest_gap_cm-1": 36, "branch_groups": [{"branches": 22, "range_cm-1": [0, 158], "kinetic_energy_percent": {"In": 47, "Se": 31, "Ag": 14}}, {"branches": 20, "range_cm-1": [194, 325], "kinetic_energy_percent": {"S": 51, "Se": 26, "In": 23}}], "zero_point_energy_meV_per_atom": 29.7, "vibrational_free_energy_meV_per_atom": {"50 K": 28, "100 K": 22, "200 K": -1, "298 K": -35, "600 K": -184, "1000 K": -439}, "vibrational_entropy_J_per_K_mol_atoms": {"50 K": 6.9, "100 K": 15.6, "200 K": 29.0, "298 K": 38.0, "600 K": 54.9, "1000 K": 67.5}, "isochoric_heat_capacity_J_per_K_mol_atoms": {"50 K": 9.3, "100 K": 16.2, "200 K": 21.8, "298 K": 23.4, "600 K": 24.5, "1000 K": 24.8}, "isochoric_specific_heat_at_298_K_J_per_g_K": 0.291, "mean_on_site_force_constant_N_per_m": {"Ag": 52, "In": 149, "Se": 123, "S": 121}, "rms_displacement_along_one_axis_at_298_K_Å": {"Ag": 0.186, "In": 0.122, "Se": 0.132, "S": 0.118}, "rms_displacement_along_one_axis_at_0_K_Å": {"Ag": 0.056, "In": 0.043, "Se": 0.047, "S": 0.054}, "rms_displacement_by_axis_at_298_K_Å": {"Ag": {"c": 0.187, "perpendicular to c": 0.185}, "In": {"c": 0.129, "perpendicular to c": 0.118}, "Se": {"c": 0.124, "perpendicular to c": 0.135}, "S": {"c": 0.121, "perpendicular to c": 0.117}}}, "structure": {"cell": {"a": 5.71, "c": 11.484}, "sites": [["Ag", "1a", 0, 0, 0], ["In", "1b", 0.5, 0.5, 0.5], ["In", "4m", 0, 0.5, 0.2566], ["Se", "4n", 0.2755, 0.2755, 0.1227], ["S", "4n", 0.2338, 0.2338, 0.6081]], "relaxed_in": "r²SCAN+rVV10", "starting_structure": "a calculated one, made by putting other elements into a structure from the Materials Project or the Crystallography Open Database and relaxing it with the learned potential PET-OMat"}, "ground_state": {"method": "r²SCAN+rVV10", "program": "dft", "energy_above_hull_meV_per_atom": 37, "magnetic_order": "none"}, "notes_on_the_results": {"notes": ["The zone's boundary is listed only where a wave doubles the cell. The softest mode there has 54% of its kinetic energy on In, 22% on Se, 12% on S and 11% on Ag, and moves the atoms mostly perpendicular to c."]}, "run_times": {"this_property": ["r²SCAN+rVV10 single point (14 atoms, 144 k-points): 36 s on 4 vCPUs (AMD EPYC).", "r²SCAN+rVV10 single point, 57 runs: from 20 s (14 atoms, 144 k-points) to 72 s (28 atoms, 72 k-points) on 16 vCPUs, summing to 42 min.", "r²SCAN DFPT permittivity and Born charges with their ground state (14 atoms, 64 k-points, 216-point k-mesh for the density and further k-points of its own for the field's response): 74 s on 16 vCPUs (AMD EPYC).", "phonopy, phonon spectrum and thermal properties from given force constants (14 atoms): 2 s on 4 vCPUs (AMD EPYC).", "phonopy, phonon density of states from given force constants (14 atoms): 1 s on 4 vCPUs (AMD EPYC).", "phonopy, phonon dispersion from given force constants (14 atoms): 1 s on 4 vCPUs (AMD EPYC).", "Together these used 12 vCPU-hours."]}}